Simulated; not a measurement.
{"formula": "La6Rh2IrN", "space_group": "R3", "property": "orbital make-up of the electronic states", "method": {"name": "r²SCAN, with Löwdin's projections of the states", "program": "our DFT code", "known_error": "In our tests on 61 crystals, our DFT code and VASP agreed within 0.05 eV on a centre and 1 point on a share nine times in ten, but another choice of orbitals often changes a share by 10 to 60% of itself, and typically moves a centre by 0.1 eV, or by 0.3 for an early metal's d and 0.7 for a metal's p."}, "notes": ["Our DFT code projects the states on free atoms' orbitals, made orthogonal by Löwdin's method, and our own script averages over energy, so counts and shares are approximate.", "A shell's centre is the mean energy of the middle 80% of its filled states, over all its element's atoms, and its marks are the means around their 10% and 90% points. Its count includes its share of the bonds, so a formally empty shell has one too.", "What a shell has below the lowest energy that is counted, as in the 2s bands of N, O and F, is left out, so its count can be short.", "Energies are from the Fermi level, and states are counted down to −12 eV. A shell may have gaps between its marks, so its centre is a mean and needn't be a level. Weight in a distant band can pull a mark far out, and the centre too.", "Densities of states are of both spins, and are converged to about 5%, except beside narrow peaks and in dips. Those at the Fermi level are averaged over about 0.1 eV, so beside a steep edge they take in its tail.", "The rest of the states lies in shells that aren't named, such as most elements' outer s, or in no orbital, as between the atoms. Most metals' empty p shells aren't projected on, so their neighbours' counts and shares take in part of that weight.", "The d shell of La is wide enough to take in part of the neighbours' states, so its weight in the filled states and at the Fermi level can be too high.", "The f shell of La is empty in the free atom, so its count is mixed in from other states, and its weight in the filled states and at the Fermi level depends much on the projection.", "These states are calculated without spin–orbit coupling, which would split Ir 5d."], "structure": {"cell": {"a": 7.049, "c": 19.371}, "sites": [["La", "9b", 0.0117, 0.7048, 0], ["La", "9b", 0.035, 0.3496, 0.505], ["Rh", "3a", 0, 0, 0.1032], ["Rh", "3a", 0, 0, 0.5887], ["Ir", "3a", 0, 0, 0.4142], ["N", "3a", 0, 0, 0.9104]], "relaxed_in": "r²SCAN", "starting_structure": "a calculated one from the Alexandria database"}, "values": {"filled_shells": {"La 5d": {"electrons_per_atom": 1.9, "centre_eV": -2.13, "lower_mark_eV": -3.5, "upper_mark_eV": -0.3}, "La 4f": {"electrons_per_atom": 0.2, "centre_eV": -2.14, "lower_mark_eV": -3.2, "upper_mark_eV": -0.4}, "Rh 4d": {"electrons_per_atom": 8.3, "centre_eV": -2.62, "lower_mark_eV": -3.3, "upper_mark_eV": -2.0}, "Ir 5d": {"electrons_per_atom": 8.0, "centre_eV": -2.64, "lower_mark_eV": -3.5, "upper_mark_eV": -2.0}, "N 2p": {"electrons_per_atom": 4.0, "centre_eV": -2.77, "lower_mark_eV": -3.6, "upper_mark_eV": -1.7}}, "states_at_the_fermi_level_per_eV_per_atom": 0.37, "mean_states_per_eV_per_atom_in_ranges_from_the_fermi_level": {"−1.5 to 0 eV": 0.44, "−0.3 to 0 eV": 0.61, "0 to 0.3 eV": 0.69, "0 to 1.5 eV": 1.04}, "shares_at_the_fermi_level_percent": {"La 5d": 66, "Rh 4d": 6, "La 4f": 6, "Ir 5d": 2, "N 2p": 2, "the rest": 19}, "states_at_the_fermi_level_per_eV_per_atom_of_its_element": {"La 5d": 0.4, "La 4f": 0.035, "Rh 4d": 0.11, "Ir 5d": 0.089, "N 2p": 0.056}}, "ground_state": {"method": "r²SCAN", "program": "our DFT code", "energy_above_hull_meV_per_atom": 93, "magnetic_order": "none"}, "notes_on_the_results": {"notes": ["Within 1.5 eV of the Fermi level the density of states, per eV and atom and averaged over about 0.1 eV, is highest (1.58) at the upper end of that range. Unaveraged, it is under 0.002, as in a gap or a very light band, from about −1.31 to −1.06 eV."]}, "run_times": {"this_property": ["Our DFT code, r²SCAN single point with density of states (10 atoms, 6×6×6 k-mesh, 11×11×11 k-mesh for the density of states): 68 s on 16 vCPUs (AMD EPYC)."]}}